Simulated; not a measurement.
{"formula": "Ca4Rh7Sb6", "space_group": "Im-3m", "property": "orbital make-up of the electronic states", "method": {"name": "r²SCAN, with Löwdin's projections of the states", "program": "our DFT code", "known_error": "In our tests on 61 crystals, our DFT code and VASP agreed within 0.05 eV on a centre and 1 point on a share nine times in ten, but another choice of orbitals often changes a share by 10 to 60% of itself, and typically moves a centre by 0.1 eV, or by 0.3 for an early metal's d and 0.7 for a metal's p."}, "notes": ["Our DFT code projects the states on free atoms' orbitals, made orthogonal by Löwdin's method, and our own script averages over energy, so counts and shares are approximate.", "A shell's centre is the mean energy of the middle 80% of its filled states, over all its element's atoms, and its marks are the means around their 10% and 90% points. Its count includes its share of the bonds, so a formally empty shell has one too.", "Energies are from the Fermi level, and states are counted down to −12 eV, or −17 for Sb 5s and Sb 5p. A shell may have gaps between its marks, so its centre is a mean and needn't be a level. Weight in a distant band can pull a mark far out, and the centre too.", "Densities of states are of both spins, and are converged to about 5%, except beside narrow peaks and in dips. Those at the Fermi level are averaged over about 0.1 eV, so beside a steep edge they take in its tail.", "The rest of the states lies in shells that aren't named, such as most elements' outer s, or in no orbital, as between the atoms. Most metals' empty p shells aren't projected on, so their neighbours' counts and shares take in part of that weight.", "The empty d shell of Ca is projected on for the shares, and not for the counts.", "The d shell of Ca is wide enough to take in part of the neighbours' states, so its weight at the Fermi level can be too high.", "These states are calculated without spin–orbit coupling, which would split Sb 5p."], "values": {"filled_shells": {"Rh 4d": {"electrons_per_atom": 8.6, "centre_eV": -2.44, "lower_mark_eV": -4.4, "upper_mark_eV": -1.1}, "Sb 5s": {"electrons_per_atom": 1.6, "centre_eV": -10.09, "lower_mark_eV": -11.3, "upper_mark_eV": -5.8}, "Sb 5p": {"electrons_per_atom": 3.6, "centre_eV": -3.65, "lower_mark_eV": -5.5, "upper_mark_eV": -1.1}}, "states_at_the_fermi_level_per_eV_per_atom": 0.38, "mean_states_per_eV_per_atom_in_ranges_from_the_fermi_level": {"−1.5 to 0 eV": 0.71, "−0.3 to 0 eV": 0.39, "0 to 0.3 eV": 0.39, "0 to 1.5 eV": 0.47}, "shares_at_the_fermi_level_percent": {"Rh 4d": 52, "Sb 5p": 24, "Ca 3d": 12, "Sb 5s": 5, "the rest": 7}, "states_at_the_fermi_level_per_eV_per_atom_of_its_element": {"Ca 3d": 0.19, "Rh 4d": 0.48, "Sb 5s": 0.057, "Sb 5p": 0.26}}, "structure": {"cell": {"a": 8.745}, "sites": [["Ca", "8c", 0.25, 0.25, 0.25], ["Rh", "2a", 0, 0, 0], ["Rh", "12d", 0.25, 0, 0.5], ["Sb", "12e", 0.32, 0, 0]], "relaxed_in": "r²SCAN", "starting_structure": "a calculated one from the Alexandria database"}, "ground_state": {"method": "r²SCAN", "program": "our DFT code", "energy_above_hull_meV_per_atom": 0, "magnetic_order": "none"}, "notes_on_the_results": {"notes": ["Within 1.5 eV of the Fermi level the density of states, per eV and atom and averaged over about 0.1 eV, is highest (1.98) at −1.35 eV. It stays above half of that from −1.68 to −1.18 eV, which reaches beyond those 1.5 eV. Within 1.5 eV of the Fermi level it is lowest (0.28) at +0.45 eV."]}, "run_times": {"this_property": ["Our DFT code, r²SCAN single point with density of states, 2 runs (17 atoms, 6×6×6 k-mesh, 11×11×11 k-mesh for the density of states): 25 to 27 s each on 16 vCPUs (AMD EPYC).", "Of these, the runs added for the analysis of the shells (methods run: r²SCAN) used 6.7 vCPU-minutes.", "Of these, the runs added for the analysis of the Fermi level (methods run: r²SCAN) used 7.2 vCPU-minutes.", "A calculation may also rest on runs that weren't added for it."]}}